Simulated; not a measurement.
{"formula": "Cu2P7", "space_group": "C2/m", "property": "point defect", "of": {"defect": "C on P's site", "site": ["P", "8j", 0.1195, 0.3425, 0.1692]}, "method": {"name": "r²SCAN supercell at one k-point, searched from several starting structures in PBEsol, corrected for its size, and set against HSE06's band edges", "program": "VASP 6.6.1, with our DFT code for the band edges and the permittivity, and pydefect 0.10.1 for the correction", "known_error": "Twenty-four acceptors' levels were 0.26 eV from measured ones on average, and mostly too deep; formation energies were 0.5 eV off for Schottky and Frenkel pairs, nearly all in halides, and a like calculation of neutral oxygen vacancies was 0.8 eV off."}, "notes": ["Only the nearest neighbours are listed, so longer bonds may be left out."], "structure": {"cell": {"a": 12.646, "b": 7.243, "c": 14.646, "beta": 107.51}, "sites": [["Cu", "4i", 0.0337, 0, 0.3557], ["Cu", "4i", 0.1562, 0, 0.9669], ["Cu", "4i", 0.2813, 0, 0.5732], ["Cu", "4i", 0.3809, 0, 0.2061], ["P", "4i", 0.1042, 0, 0.796], ["P", "4i", 0.2233, 0, 0.4074], ["P", "4i", 0.3462, 0, 0.0442], ["P", "4i", 0.472, 0, 0.6445], ["P", "8j", 0.0192, 0.2538, 0.5781], ["P", "8j", 0.0924, 0.2646, 0.0181], ["P", "8j", 0.1195, 0.3425, 0.1692], ["P", "8j", 0.2017, 0.2422, 0.6225], ["P", "8j", 0.2053, 0.2346, 0.7758]], "relaxed_in": "r²SCAN", "starting_structure": "a calculated one from the Materials Project"}, "values": {"host_band_gap_eV": 1.29, "stable_charges": [0, -1], "transition_levels": [{"charges": "0/-1", "above_valence_band_eV": 0.04, "below_conduction_band_eV": 1.24, "kind": "shallow acceptor"}], "formation_energy_with_fermi_level_at_valence_band_top_eV": {"0": 2.1, "-1": 2.15}, "formation_energy_with_fermi_level_in_mid_gap_eV": 1.5, "growth_for_these_energies": {"favours_the_defect": "most", "chemical_potentials_from_elements_at_0_K_eV": {"C": 0.0, "P": -0.12}, "in_equilibrium_with": ["elemental C", "solid CuP₂ from the Materials Project"]}}, "ground_state": {"method": "r²SCAN", "program": "our DFT code", "energy_above_hull_meV_per_atom": 0, "magnetic_order": "none"}, "notes_on_the_results": {"notes": ["Charges from +1 to −1 were calculated, in a supercell of 108 atoms whose images lie 12.6 Å apart. There, at one mean-value k-point, away from Γ, VASP relaxed nine defect structures with PBEsol, and then, with r²SCAN, the best at each charge that the defect held. A relaxation stops, often at its first step in the second functional, once it is predicted to gain under 4 meV more in the first or 8 meV in the second, and that gain is counted. One that runs out of steps may have up to 50 meV left. The size correction (after Kumagai and Oba) uses a static permittivity of 12.8 to 13.3 by axis. Of three sites it is on the one that is lowest at a charge of −1, by 0.02 and 0.23 eV in PBEsol. Its other charges were started only there, and on another site its levels may differ. Of the nine sites that P has, only three were calculated.", "Aligned by the mean electrostatic potential, HSE06's valence-band top lies 0.43 eV below r²SCAN's, and its conduction-band bottom 0.04 eV above r²SCAN's, whose gap is 0.82 eV with the supercell's settings. Unless it is said below, a deep level stays put while those edges move, so its depth changes by that edge's shift.", "The level (0/−1) is shallow: no deeper state of its hole was found by a search that began in PBEsol, and a hydrogen-like model with a calculated band mass of 0.55 free-electron masses binds it by roughly 0.043 eV.", "At a charge of −1, it has 3 P at 1.77 to 1.81 Å, where P had 3 P at 2.19 to 2.28 Å, and lies 0.6 Å off the site.", "The remaining notes are on the crystal's structure and ground state.", "At its size, the gap in r²SCAN is typically 20 to 40% too narrow, by our tests, and can be under half the real one."]}, "run_times": {"this_property": ["Our DFT code, r²SCAN single point (36 atoms, 15 k-points): 27 s on 4 vCPUs (Intel Xeon Platinum 8223CL).", "Our DFT code, HSE06 single point with band energies (36 atoms, 30 k-points, bands at 1 k-point): 8.2 min on 32 vCPUs (Intel Xeon).", "Our DFT code, r²SCAN single point with band energies (36 atoms, 32 k-points, bands at 4 k-points): 19 s on 4 vCPUs (AMD EPYC 9R45).", "Our DFT code, r²SCAN DFPT Γ-point phonons, permittivity and Born charges with their ground state (36 atoms, 64 k-points, further k-points of its own for the field's response): 10 min on 16 vCPUs (Intel Xeon 6975P-C).", "pydefect, finite-size charge corrections, 8 runs: 2 to 3 s each on 4 vCPUs, summing to 20 s.", "Its runs, timed or not, include those on the perfect crystal, and any on an element, but not those behind its hull of competing phases."]}}